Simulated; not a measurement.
{"formula": "LaBi2IO8", "space_group": "Cmmm", "property": "spin–orbit splittings at the band edges", "method": {"name": "r²SCAN with spin–orbit coupling", "program": "dft", "known_error": "In our tests on 11 semiconductors with no atom heavier than tellurium, r²SCAN's split-off energies were typically 5% under the measured ones (in Carrier and Wei, arXiv:cond-mat/0403409), while its gaps are usually too narrow, and its spin splittings have had only one test against measurement (Sakano et al., arXiv:1205.3005)."}, "notes": ["The bands, and so the gap, were made self-consistent with spin–orbit coupling, with no atom moved.", "The crystal has an inversion, which with time reversal keeps every level twofold, so no band's spins are split.", "Coordinates of k are in the reciprocal axes of the conventional cell.", "The remaining notes are on the crystal's structure and ground state.", "The gap in r²SCAN is typically 20 to 30% too narrow, by our tests."], "values": {"r²SCAN_gap_without_the_coupling_eV": 1.44, "r²SCAN_gap_with_the_coupling_eV": 1.38, "valence_top_at": "zone-boundary point k = (0.5, 0.5, 0)", "conduction_bottom_at": "zone-boundary point k = (0, 1, 0)", "valence_spin_splitting_meV": 0, "valence_spin_splitting_coefficient_α_eV_Å": 0, "conduction_spin_splitting_meV": 0, "conduction_spin_splitting_coefficient_α_eV_Å": 0}, "structure": {"cell": {"a": 7.324, "b": 7.464, "c": 6.968}, "sites": [["La", "2a", 0, 0, 0], ["Bi", "4l", 0, 0.5, 0.2534], ["I", "2d", 0, 0, 0.5], ["O", "4i", 0, 0.32, 0], ["O", "4j", 0, 0.248, 0.5], ["O", "8o", 0.1774, 0, 0.2974]], "relaxed_in": "r²SCAN", "starting_structure": "a calculated one from the Alexandria database"}, "ground_state": {"method": "r²SCAN", "program": "dft", "energy_above_hull_meV_per_atom": 85, "magnetic_order": "none"}, "notes_on_the_results": {"notes": ["Without the coupling, neither edge is a threefold level that lies clear of the other bands, so no split-off energy is given."]}, "run_times": {"this_property": ["r²SCAN+SOC single point with band energies (12 atoms, 60 k-points, with a search for the band edges over many further k-points): 14 s on 16 vCPUs (Intel Xeon)."]}}